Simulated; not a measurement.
{"formula": "Sr2BiGaSe5", "space_group": "Cmc2_1", "property": "lattice thermal conductivity", "of": {"temperature_K": 300}, "method": {"name": "the phonons' Boltzmann equation with three-phonon, four-phonon and isotope scattering, and wave-like tunnelling between branches, on forces from r²SCAN+rVV10", "program": "The DFT code, phono3py 4.13 and FourPhonon 1.3, with our own scripts for the force constants", "known_error": "In our test of r²SCAN near 300 K on 44 crystals that are bonded in three dimensions, it lay typically 13% above single crystals' measured values and 50% above polycrystals', and one in ten was off by a factor of 2."}, "notes": ["The crystal is taken as perfectly ordered, and any mixing of its elements on one kind of site, as in a solid solution, would usually lower the conductivity, and greatly if their masses differ widely.", "The conductivity is a mean over directions, for the perfect lattice as it is at 0 K, whether or not that survives to this temperature.", "The force constants were fitted to the forces in 78 randomly displaced supercells, with Born charges found by perturbation theory with r²SCAN.", "The strongest bonds set the cubic forces' share, which says little of a loosely held atom.", "The carriers' medians are weighted by the heat that each mode carries, and that of the free path needn't be the product of the other two. These medians follow whichever modes still carry the heat, so more scattering can raise them.", "The carriers' speed along a direction is only its part that way, and the figures that name no direction are of the mean.", "Branches are counted from the lowest at each wavevector.", "The phonons' mesh has 390 wavevectors, and a listed mode's share of the heat is that of all its equivalent wavevectors together. The modes nearest Γ also stand for the longer waves that the mesh misses, so their shares, and those of the lowest frequencies, depend on the mesh.", "Tunnelling between branches is in the conductivity, and is left out of the shares of the heat and of the medians.", "An element's sites are numbered in the order in which the structure lists them.", "Wavevectors q are in the reciprocal axes of the conventional cell.", "The vibrations are calculated without spin–orbit coupling, which can shift them with such heavy atoms."], "caution": "The crystal's structure or ground state is in some doubt; see the notes after the results.", "values": {"conductivity_W_per_m_K": 1.3, "conductivity_by_axis_W_per_m_K": {"a": 2.3, "b": 0.76, "c": 0.95}, "isotopically_pure_conductivity_W_per_m_K": 1.3, "conductivity_in_100_nm_grains_W_per_m_K": 1.1, "conductivity_by_axis_within_one_100_nm_grain_W_per_m_K": {"a": 1.9, "b": 0.55, "c": 0.72}, "frequency_below_which_heat_is_carried_in_100_nm_grains_cm-1": {"50%": 41, "90%": 124}, "percent_of_heat_by_the_lowest_three_branches_in_100_nm_grains": 45, "lattice_thermal_diffusivity_mm2_per_s": 0.9, "isochoric_heat_capacity_MJ_per_m3_K": 1.47, "heat_carriers": {"median_free_path_nm": 16, "median_speed_km_per_s": 1.6, "median_lifetime_ps": 9.4, "percent_of_heat_capacity_that_carries_half_the_heat": 1.2}, "heat_carriers_along_the_best_direction": {"median_speed_km_per_s": 1.2, "median_lifetime_ps": 7.2, "percent_of_heat_capacity_that_carries_half_the_heat": 1.7}, "heat_carriers_along_the_worst_direction": {"median_speed_km_per_s": 1.3, "median_lifetime_ps": 18, "percent_of_heat_capacity_that_carries_half_the_heat": 0.16}, "frequency_below_which_heat_is_carried_cm-1": {"50%": 33, "90%": 109}, "percent_of_heat_by_frequency_cm-1": {"0 to 20": 25, "20 to 40": 33, "40 to 60": 15, "60 to 80": 7, "80 to 100": 7, "100 to 120": 3, "120 to 140": 2, "140 to 160": 1, "over 160": 5}, "percent_of_heat_by_branch": {"1": 20, "2": 21, "3": 13, "4": 10, "5": 3, "6": 2, "7 to 54": 31}, "modes_that_carry_the_most_heat": [{"branch": 2, "at": "q = (1/13, 0, 1/5)", "equivalent_wavevectors": 4, "frequency_cm-1": 16, "speed_km_per_s": 2.0, "lifetime_ps": 70, "percent_of_heat": 3.4}, {"branch": 3, "at": "q = (0, 0, 1/5)", "equivalent_wavevectors": 2, "frequency_cm-1": 17, "speed_km_per_s": 3.1, "lifetime_ps": 44, "percent_of_heat": 2.5}, {"branch": 2, "at": "q = (1/13, 1/3, 1/5)", "equivalent_wavevectors": 8, "frequency_cm-1": 20, "speed_km_per_s": 1.9, "lifetime_ps": 29, "percent_of_heat": 2.3}, {"branch": 3, "at": "q = (0, 1/3, 0)", "equivalent_wavevectors": 2, "frequency_cm-1": 18, "speed_km_per_s": 2.8, "lifetime_ps": 39, "percent_of_heat": 2.3}, {"branch": 4, "at": "q = (1/13, 1/3, 0)", "equivalent_wavevectors": 4, "frequency_cm-1": 32, "speed_km_per_s": 3.4, "lifetime_ps": 14, "percent_of_heat": 2.0}, {"branch": 1, "at": "q = (1/13, 0, 0)", "equivalent_wavevectors": 2, "frequency_cm-1": 13, "speed_km_per_s": 2.1, "lifetime_ps": 59, "percent_of_heat": 1.9}, {"branch": 2, "at": "q = (0, 1/3, 0)", "equivalent_wavevectors": 2, "frequency_cm-1": 13, "speed_km_per_s": 2.0, "lifetime_ps": 62, "percent_of_heat": 1.9}, {"branch": 3, "at": "q = (0, 1/3, 1/5)", "equivalent_wavevectors": 4, "frequency_cm-1": 26, "speed_km_per_s": 2.9, "lifetime_ps": 19, "percent_of_heat": 1.9}], "heat_capacity_weighted_anharmonic_linewidth_percent_of_frequency": 2.1, "cubic_forces_at_classical_thermal_displacements_percent_of_harmonic": 21, "four_phonon_percent_of_heat_carrying_phonons_scattering": 8, "tunnelling_percent_of_conductivity": 12}, "structure": {"cell": {"a": 4.112, "b": 18.497, "c": 12.893}, "sites": [["Sr", "4a", 0, 0.1138, 0], ["Sr", "4a", 0, 0.1237, 0.3557], ["Bi", "4a", 0, 0.2059, 0.6526], ["Ga", "4a", 0, 0.4455, 0.2597], ["Se", "4a", 0, 0.0331, 0.6555], ["Se", "4a", 0, 0.2874, 0.9982], ["Se", "4a", 0, 0.3199, 0.319], ["Se", "4a", 0, 0.3537, 0.6763], ["Se", "4a", 0, 0.4941, 0.9209]], "relaxed_in": "r²SCAN+rVV10", "starting_structure": "a calculated one from the Alexandria database"}, "ground_state": {"method": "r²SCAN+rVV10", "program": "dft", "energy_above_hull_meV_per_atom": 1, "magnetic_order": "none"}, "notes_on_the_results": {"notes": ["The conductivity would be 9% higher without four-phonon scattering, and 1% lower in the relaxation-time approximation.", "Our own correction for the longest sound waves, which phono3py's mesh samples poorly, gives 11% of the conductivity.", "The grains' walls are taken to scatter every phonon. The conductivity in grains includes 0.16 W/(m K) of tunnelling, which was calculated again with the walls' scattering added to the modes' widths. The values by axis within one grain include tunnelling.", "Tunnelling isn't calculated again for the mean values without four-phonon scattering and with one isotope of each element, but is held at 0.16 W/(m K).", "By the fitted force constants, the lowest optical mode at Γ is 24 cm⁻¹, with 56% of its kinetic energy on Se (30% on Se1 and 10% on Se4) and 26% on Bi; and the lowest mode of the waves that double the cell, at q = (0, 0, 1/2), is 22 cm⁻¹, moving the atoms mostly along b, with 48% of its kinetic energy on Se (14% on Se1 and 11% on Se4), 27% on Bi and 17% on Sr. Under 40 cm⁻¹ the fit can be off by tens of cm⁻¹, and can hide a weak instability. A mode can be low because its atoms are heavy, so these shares needn't show which atom is held most loosely.", "A separate calculation of its harmonic spectrum, by frozen waves, found no imaginary mode at its own wavevectors.", "The remaining notes are on the crystal's structure and ground state.", "Spin–orbit coupling narrows the gap in r²SCAN+rVV10 little, if at all. In our tests on such compounds of Pb, Bi or Po, that gap was typically 20 to 30% narrower than HSE06's, which may itself be too wide."]}, "run_times": {"this_property": ["Drawing of randomly displaced supercells: 1 s on 4 vCPUs (AMD EPYC).", "r²SCAN+rVV10 single point, 82 runs: from 14 s (72 atoms, 4 k-points) to 2.0 min (90 atoms, 2×2×2 k-mesh) on 16 vCPUs, summing to 52 min.", "r²SCAN DFPT permittivity and Born charges with their ground state (18 atoms, 40 k-points, 360-point k-mesh for the density and further k-points of its own for the field's response): 4.9 min on 16 vCPUs (Intel Xeon).", "phono3py and FourPhonon, phonon Boltzmann transport with three-phonon scattering and randomly sampled four-phonon processes, after a fit of force constants to given forces (18 atoms, 390 three-phonon q-points): 5.3 min on 16 vCPUs (AMD EPYC).", "Together these used 17 vCPU-hours."]}}